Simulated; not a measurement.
{"formula": "Pt2As", "space_group": "C2/m", "property": "relaxed structure and formation energy", "method": {"name": "r²SCAN", "program": "our DFT code", "known_error": "On compounds other than oxides and halides in our tests, it missed measured formation enthalpies by 0.06 eV per atom and volumes by 1.6% on average. Its competing phases and elements may have used any of our builds. Put on one zero, their energies agreed within 0.13 meV per atom in nine of ten, but about one magnetic run in fifty ended in another state."}, "notes": ["A learned potential took the relaxation's first steps, and DFT finished it. No distortion of lower symmetry was looked for, except any that an order of spins or orbitals brings, so the crystal may be unstable against one.", "The values with spin–orbit coupling rest on a further run, with no atom moved. All the others leave it out. In our tests on six compounds, our DFT code and VASP differed by 0.01 eV per atom on average in the coupling's effect on the formation energy.", "The hull is built from a list of measured and predicted phases of these elements, in the same method. Most of those were relaxed by a learned potential and then loosely by DFT, which in a few left the potential's cell as it was.", "In our tests the cohesive energies of 22 transition metals missed by 0.4 eV per atom on average, and a compound carries its elements' errors in proportion.", "The states at the Fermi level are averaged over about 0.1 eV.", "A label such as Pt1 counts that element's sites, in the structure's order.", "The formation energy is relative to fcc Pt and black As (not its usual form)."], "values": {"formation_energy_eV_per_atom": -0.223, "energy_above_hull_meV_per_atom": 86, "cohesive_energy_eV_per_atom": 4.97, "band_gap_eV": 0.0, "states_at_fermi_level_per_eV_per_atom": 0.45, "unenhanced_sommerfeld_coefficient_mJ_per_K2_per_mol_of_atoms": 1.05, "density_g_per_cm3": 15.58, "volume_Å3_per_atom": 16.52, "magnetic_order": "none", "formation_energy_with_spin_orbit_eV_per_atom": -0.188, "band_gap_with_spin_orbit_eV": 0.0, "states_at_fermi_level_with_spin_orbit_per_eV_per_atom": 0.43, "dimensions_of_bonding": 3, "is_polar": false, "nearest_neighbours_Å": {"Pt–As": 2.45}, "neighbours": {"Pt1": "2 As at 2.45 Å (96° apart) and 7 Pt at 2.74 to 3.16 Å", "Pt2": "4 As (1 at 2.45, 2 at 2.54 and 1 at 3.17 Å) and 6 Pt at 2.74 to 3.16 Å [1 more As at 3.65 Å]", "As": "6 Pt (3 at 2.45, 2 at 2.54 and 1 at 3.17 Å) [AsPt₅ square pyramid]"}, "lowest_mixture_of_other_formulas": [{"formula": "Pt5As2", "space_group": "C2/c", "share_of_atoms": 0.875, "formation_energy_eV_per_atom": -0.269, "structure_is_by_analogy": true}, {"formula": "PtAs2", "space_group": "Pa-3", "share_of_atoms": 0.125, "formation_energy_eV_per_atom": -0.592, "structure_is_from": "the Materials Project"}], "energy_above_that_mixture_meV_per_atom": 86}, "structure": {"cell": {"a": 10.388, "b": 3.64, "c": 5.54, "beta": 108.85}, "sites": [["Pt", "4i", 0.0557, 0, 0.2742], ["Pt", "4i", 0.3639, 0, 0.3014], ["As", "4i", 0.3156, 0, 0.838]], "relaxed_in": "r²SCAN", "before_relaxation": {"source": "a calculated one from the Alexandria database", "space_group": "C2/m", "cell": {"a": 10.418, "b": 3.686, "c": 5.567, "beta": 108.71}, "sites": [["Pt", "4i", 0.0541, 0, 0.2727], ["Pt", "4i", 0.3622, 0, 0.3073], ["As", "4i", 0.3169, 0, 0.8411]]}}, "notes_on_the_results": {"notes": ["Through its 2 As, Pt1 shares an edge with 1 Pt, and corners with 8 Pt (Pt–As–Pt 60 to 149°). Through its 4 As, Pt2 shares edges with 5 Pt, and corners with 10 Pt (Pt–As–Pt 60 to 160°).", "Another structure of this formula, one from Alexandria in space group P6_3/mmc, lies 58 meV per atom below the crystal. That structure has a formation energy of −0.281 eV per atom and 17.1 Å³ per atom, and is listed with 6 atoms in its primitive cell. On its own mesh of k-points, that structure's gap is zero in r²SCAN.", "No lower state came from starting with parallel spins."]}, "run_times": {"relaxation_and_ground_state": ["The learned potential PET-MAD, first guess at the structure, which DFT may not use (6 atoms): 15 s on 4 vCPUs (AMD EPYC).", "Our DFT code, r²SCAN single point, 5 runs (6 atoms): from 11 s (360 k-points, light settings) to 29 s (972 k-points) on 4 vCPUs (Intel Xeon), summing to 92 s.", "Our DFT code, r²SCAN relaxation, 2 runs (6 atoms): 13 s (420 k-points, 8 steps) and 20 s (972 k-points, 6 steps) on 16 vCPUs (Intel Xeon).", "Our DFT code, r²SCAN single point with band energies (6 atoms, 525 k-points, bands at 596 k-points): 13 s on 16 vCPUs (Intel Xeon).", "Our DFT code, r²SCAN single point with density of states (6 atoms, 225 k-points, 1,800-point k-mesh for the density of states): 13 s on 16 vCPUs (Intel Xeon).", "Our DFT code, r²SCAN+SOC single point with density of states (6 atoms, 225 k-points, 1,800-point k-mesh for the density of states): 32 s on 16 vCPUs (Intel Xeon).", "Together these used 31 vCPU-minutes."]}}